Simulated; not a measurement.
{"formula": "BiMnS2Cl", "space_group": "Pnma", "property": "electronic permittivity and Born charges", "method": {"name": "HSE06 perturbation theory, with the ions held, on the structure from r²SCAN, in its magnetic order and averaged over that order's domains", "program": "dft", "known_error": "In our tests of HSE06 on 15 magnetic insulators, beside four in which it gave no value or didn't finish, the electronic permittivity was typically 6% from the measured one, and no crystal's mean error was much over 10%, except in two compounds of Eu, whose values were 20 and 51% too high."}, "notes": ["The indices and the reflectance, at normal incidence, hold well below the gap and above the vibrations, and the polarisability is by Clausius and Mossotti's relation. A single permittivity is a mean over directions, and the single index and the reflectance follow from the mean electronic permittivity. The principal indices are listed lowest first, and the birefringence is their spread.", "Tensors have x along a and y in the plane of a and b, and a Born tensor is that of the atom at its site's listed position, with a row for each direction of the field. An element's sites are numbered in the structure's order.", "The structure's stability wasn't tested in HSE06.", "The values leave out spin–orbit coupling.", "The remaining notes are on the crystal's structure and ground state.", "Without spin–orbit coupling, the gap in r²SCAN of a compound of Pb, Bi or Po can be far wider than the real one, as it is in PbTe and Bi₂Te₃.", "With spin–orbit coupling a gap in r²SCAN is usually too narrow, so it needn't be nearer the real one than the gap without.", "r²SCAN can choose the wrong magnetic order, or give one to a crystal that really has none."], "caution": "Some of these results are doubtful; see the notes after them.", "structure": {"cell": {"a": 9.417, "b": 3.889, "c": 12.356}, "sites": [["Bi", "4c", 0.1997, 0.25, 0.0316], ["Mn", "4c", 0.4988, 0.25, 0.7589], ["S", "4c", 0.252, 0.25, 0.6782], ["S", "4c", 0.447, 0.25, 0.3835], ["Cl", "4c", 0.0612, 0.25, 0.3858]], "relaxed_in": "r²SCAN", "starting_structure": "a measured one from the Crystallography Open Database"}, "values": {"electronic_permittivity": 6.95, "refractive_index": 2.64, "principal_refractive_indices": [2.496, 2.545, 2.854], "birefringence": 0.358, "reflectance_below_the_gap": 0.202, "electronic_polarisability_Å3_per_formula_unit": 18.0, "electronic_permittivity_tensor": [[6.23, 0, 0], [0, 8.14, 0], [0, 0, 6.48]], "born_charges_e": [{"site": "Bi", "mean": 4.13, "tensor": [[3.47, 0, 0.34], [0, 5.68, 0], [0.52, 0, 3.25]]}, {"site": "Mn", "mean": 2.73, "tensor": [[2.41, 0, 0.35], [0, 2.76, 0], [0.89, 0, 3.01]]}, {"site": "S1", "mean": -2.49, "tensor": [[-1.99, 0, 0.75], [0, -3.36, 0], [0.71, 0, -2.12]]}, {"site": "S2", "mean": -2.6, "tensor": [[-2.16, 0, -0.03], [0, -3.25, 0], [0.48, 0, -2.39]]}, {"site": "Cl", "mean": -1.77, "tensor": [[-1.73, 0, -0.62], [0, -1.83, 0], [-0.31, 0, -1.76]]}]}, "ground_state": {"method": "r²SCAN", "program": "dft", "energy_above_hull_meV_per_atom": 0, "magnetic_order": "antiferromagnetic"}, "notes_on_the_results": {"notes": ["Those differ slightly, which adds to the error of any difference between the runs, and can by itself fail a check.", "The field's first k-mesh was too coarse, so HSE06's response is from a finer one.", "The remaining notes are on the crystal's structure and ground state.", "The ground state's band edges weren't searched for again with spin–orbit coupling, so its gap with that may be too wide."]}, "run_times": {"this_property": ["HSE06 single point (40 atoms, 6 k-points, spin-polarised): 1.8 min on 16 vCPUs (Intel Xeon).", "HSE06 DFPT permittivity and Born charges with their ground state (40 atoms, 6 k-points, spin-polarised): 97 min on 32 vCPUs (Intel Xeon).", "PBEsol+U single point (40 atoms, 12 k-points, spin-polarised): 42 s on 4 vCPUs (Intel Xeon 6975P-C).", "PBEsol+U single point (40 atoms, 54 k-points, spin-polarised): 31 s on 16 vCPUs (Intel Xeon).", "PBEsol+U single point with band energies, 2 runs (40 atoms, 54 k-points, spin-polarised): 35 s (bands at 27 k-points) and 84 s (bands at 56 k-points) on 16 vCPUs (Intel Xeon).", "PBEsol+U DFPT permittivity and Born charges with their ground state (40 atoms, 6 k-points, spin-polarised): 8.7 min on 16 vCPUs (Intel Xeon).", "PBEsol+U DFPT permittivity and Born charges with their ground state (40 atoms, 24 k-points, further k-points of its own for the field's response, spin-polarised): 4.2 min on 16 vCPUs (Intel Xeon).", "HSE06 DFPT permittivity and Born charges with their ground state (40 atoms, 24 k-points, further k-points of its own for the field's response, spin-polarised): 98 min on 32 vCPUs (Intel Xeon).", "Together these used 108 vCPU-hours."]}}